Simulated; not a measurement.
{"formula": "Tm4B3C4", "space_group": "P-1", "property": "electric field gradients and quadrupole couplings", "method": {"name": "r²SCAN", "program": "our DFT code", "known_error": "In our tests on 74 crystals, 83 quadrupole couplings of various elements lay typically 10% from the measured ones, and within 25% four times in five, though small ones can be far off."}, "notes": ["The gradients are for atoms at rest. Vzz is the tensor's principal value of largest size. A coupling is the size of eQVzz/h, for the isotope's tabulated quadrupole moment Q (Stone, IAEA, INDC(NDS)-0833, 2021). A site's number counts its element's sites in the structure's order.", "In our tests on five metals of lanthanides with 4f in the core, each relaxed in both codes, our DFT code's and VASP's gradients at atoms other than the lanthanide and Pt differed by up to a quarter, and small ones and their asymmetries by more.", "Any hyperfine field from the 4f moments of Tm is left out.", "The remaining notes are on the crystal's structure and ground state.", "Tm is calculated as trivalent, with its 4f electrons held in the core, so their moment and levels are left out. Its PAW file is pslibrary's, regenerated with an added f projector that was set by agreement with VASP."], "caution": "Some of these results are doubtful; see the notes after them.", "values": {"sites": {"Tm1": {"Vzz_1e21_V_per_m2": null}, "Tm2": {"Vzz_1e21_V_per_m2": null}, "B1": {"Vzz_1e21_V_per_m2": -3.07, "asymmetry": 0.04, "Vzz_axis": "towards a neighbouring C", "isotope": "11B", "quadrupole_coupling_size_MHz": 3.01, "highest_NQR_line_MHz": 1.51}, "B2": {"Vzz_1e21_V_per_m2": -1.9, "asymmetry": 0.25, "Vzz_axis": "towards a neighbouring C", "isotope": "11B", "quadrupole_coupling_size_MHz": 1.86, "highest_NQR_line_MHz": 0.942}, "C1": {"Vzz_1e21_V_per_m2": -0.87, "asymmetry": 0.65}, "C2": {"Vzz_1e21_V_per_m2": -2.4, "asymmetry": 0.29}}}, "structure": {"cell": {"a": 3.437, "b": 3.529, "c": 11.8, "alpha": 92.59, "beta": 96.72, "gamma": 90.1}, "sites": [["Tm", "2i", 0.1903, 0.9778, 0.3496], ["Tm", "2i", 0.3967, 0.5506, 0.8592], ["B", "1a", 0, 0, 0], ["B", "2i", 0.2641, 0.5061, 0.5411], ["C", "2i", 0.0991, 0.9414, 0.1217], ["C", "2i", 0.3169, 0.5253, 0.6688]], "relaxed_in": "r²SCAN", "starting_structure": "a calculated one from the Materials Project"}, "ground_state": {"method": "r²SCAN", "program": "our DFT code", "energy_above_hull_meV_per_atom": 0, "magnetic_order_without_4f_moments": "none"}, "notes_on_the_results": {"notes": ["In 10²¹ V/m², Vzz comes out as +16.3 (asymmetry 0.15) at Tm1 and +24.8 (asymmetry 0.11) at Tm2. That isn't given as a value, since the 4f electrons are frozen as a round shell, which leaves out their own gradient.", "By Löwdin's projections, B1's p orbital along the axis of Vzz holds 0.92 electrons, and the two across it 0.72 each on average; B2's p orbital along the axis of Vzz holds 0.88 electrons, and the two across it 0.78 each on average. These counts move charge from anions to cations, so they compare only between sites with like neighbours, and to about 0.03 electron. In our tests an imbalance of under 0.2 electron followed the gradient poorly.", "At C1 and C2, a coarser mesh of k-points may change the gradient by up to a quarter, or by 0.04 × 10²¹ V/m² where it is small."]}, "run_times": {"this_property": ["Our DFT code, r²SCAN single point with electric field gradients, 2 runs (11 atoms): 13 s (660 k-points) and 21 s (1,440 k-points) on 16 vCPUs (AMD EPYC).", "Our DFT code, r²SCAN single point (11 atoms, 660 k-points): 25 s on 16 vCPUs (AMD EPYC).", "Together these used 16 vCPU-minutes."]}}